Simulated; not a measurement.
{"formula": "C22H34Cu2I2O4S4", "space_group": "C2/m", "property": "band gap under pressure", "method": {"name": "r²SCAN+rVV10, from cells of slightly less and more volume with the shape and atoms relaxed, at 0 K", "program": "dft", "known_error": "In our tests of r²SCAN on nine mostly stiff crystals without moments, the gap's dE/d ln V was on average 1.0 eV from the measured one and its dE/dP 7 meV per GPa, though a soft crystal's error per GPa can be many times that."}, "notes": ["Its molecules, chains or layers are only weakly bound to one another, so the modulus, and any slope per GPa, is rough.", "The slopes leave out spin–orbit coupling, which can change them.", "The remaining notes are on the crystal's structure and ground state.", "r²SCAN binds monovalent Cu in halides too weakly against divalent Cu and the metal, by 0.3 to 0.5 eV for each Cu atom in our tests against measurement. So it makes the real CuCl, CuBr and CuI unstable, and halides with less Cu too stable.", "r²SCAN+rVV10 puts Cu's and Ag's filled d levels too high, so such a compound's gap is typically 0.6 to 1.1 eV too narrow, and can close."], "caution": "Some of these results are doubtful; see the notes after them.", "structure": {"cell": {"a": 8.159, "b": 18.673, "c": 9.286, "beta": 106.4}, "sites": [["Cu", "4i", 0.1692, 0, 0.5552], ["H", "4g", 0, 0.3685, 0], ["H", "8j", 0.0825, 0.1491, 0.1324], ["H", "8j", 0.0846, 0.3668, 0.7806], ["H", "8j", 0.102, 0.4439, 0.6772], ["H", "8j", 0.0769, 0.1559, 0.627], ["H", "8j", 0.1932, 0.1954, 0.0208], ["H", "8j", 0.2156, 0.2389, 0.3716], ["H", "8j", 0.159, 0.2628, 0.7567], ["H", "8j", 0.2095, 0.1305, 0.8027], ["C", "4g", 0, 0.4267, 0], ["C", "8j", 0.01, 0.4624, 0.8708], ["C", "8j", 0.0252, 0.418, 0.7414], ["C", "8j", 0.0806, 0.1972, 0.0637], ["C", "8j", 0.2361, 0.265, 0.272], ["C", "8j", 0.2087, 0.1578, 0.6984], ["O", "8j", 0.086, 0.2608, 0.1493], ["S", "8j", 0.1765, 0.3974, 0.4017], ["I", "4i", 0.0266, 0, 0.2598]], "relaxed_in": "r²SCAN+rVV10", "starting_structure": "a measured one from the Crystallography Open Database"}, "values": {"gap_slope_with_pressure_meV_per_GPa": 22.7, "gap_slope_with_log_volume_eV": -0.31, "least_direct_gap_slope_with_log_volume_eV": -0.82, "hydrostatic_bulk_modulus_GPa": 13.6}, "ground_state": {"method": "r²SCAN+rVV10", "program": "dft", "energy_above_hull_meV_per_atom": 147, "band_gap_eV": 2.54, "band_gap_with_spin_orbit_eV": 2.49, "magnetic_order": "none"}, "notes_on_the_results": {"notes": ["With 2% less and more volume (steps of 0.02 in ln V), and the shape and atoms relaxed, the pressure changes by +0.30 and −0.24 GPa, which is a bulk modulus of 13.6 GPa. Each 1% of volume changes a by 0.48%, b by 0.16% and c by 0.36%, and the angles too.", "The r²SCAN+rVV10 gap changes by +7 meV when squeezed and by −6 meV when stretched, so dE/d ln V is −0.31 eV and dE/dP is 22.7 meV per GPa.", "The least direct gap changes by +17 meV when squeezed and by −15 meV when stretched, so its dE/d ln V is −0.82 eV and its dE/dP is 60.1 meV per GPa.", "A slope of under 1 eV in the volume is within the method's error, so even its sign is unsure."]}, "run_times": {"this_property": ["r²SCAN+rVV10 relaxation in a fixed cell, 9 runs (68 atoms, 60 k-points): from 20 s (1 step) to 2.8 min (8 steps) on 16 vCPUs, summing to 9.5 min.", "r²SCAN+rVV10 single point with band energies, 3 runs (68 atoms, 20 k-points): from 17 s to 23 s (both of those: bands at 32 k-points) on 16 vCPUs, summing to 60 s.", "Together these used 2.8 vCPU-hours."]}}